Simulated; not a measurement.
{"formula": "Na3ScCr2Te6", "space_group": "C2/m", "property": "effective masses", "method": {"name": "r²SCAN+rVV10 without spin–orbit coupling or phonons, as the bare bands' conductivity masses, averaged over each edge's carriers at 300 K", "program": "The DFT code and BoltzTraP2 26.3.1", "known_error": "We have no test on magnets, whose masses depend strongly on the functional."}, "notes": ["A carrier's mass is the harmonic mean over directions.", "The distance to the next band is the least at one k-point, among the states within 0.1 eV of the edge.", "The moments are held in their order, which a real crystal may have lost at 300 K. Another order, even of nearly the same energy, can halve or double a heavy mass.", "Values are capped at 50 mₑ. A heavier mass is only rough, and the interpolation's noise can make it far too light.", "The remaining notes are on the crystal's structure and ground state.", "Without a U, the gap in r²SCAN+rVV10 of a compound with moments on an open d shell can be several times too narrow.", "With spin–orbit coupling a gap in r²SCAN+rVV10 is usually too narrow, so it needn't be nearer the real one than the gap without.", "r²SCAN+rVV10 can choose the wrong magnetic order, or give one to a crystal that really has none."], "caution": "Some of these results are doubtful; see the notes after them.", "structure": {"cell": {"a": 7.099, "b": 12.289, "c": 7.733, "beta": 107.84}, "sites": [["Na", "2a", 0, 0, 0], ["Na", "4g", 0, 0.3379, 0], ["Sc", "2d", 0, 0.5, 0.5], ["Cr", "4h", 0, 0.167, 0.5], ["Te", "4i", 0.2219, 0, 0.7103], ["Te", "8j", 0.2445, 0.3258, 0.7108]], "relaxed_in": "r²SCAN+rVV10", "starting_structure": "a calculated one from the Alexandria database"}, "values": {"electron_mass_mₑ": 2.7, "electron_masses_by_direction_mₑ": {"along a": 1.8, "along b": 1.9, "normal to the ab plane": "over 50"}, "electron_density_of_states_mass_mₑ": 6.6, "effective_density_of_conduction_states_at_300_K_per_cm3": 4.3e+20, "distance_to_the_next_conduction_band_of_its_spin_eV": 0.0, "hole_mass_mₑ": 0.61, "hole_masses_by_direction_mₑ": {"along b": 0.41, "along a": 0.42, "normal to the ab plane": 28}, "hole_density_of_states_mass_mₑ": 1.4, "effective_density_of_valence_states_at_300_K_per_cm3": 4e+19, "distance_to_the_next_valence_band_of_its_spin_eV": 0.0}, "ground_state": {"method": "r²SCAN+rVV10", "program": "dft", "energy_above_hull_meV_per_atom": 24, "magnetic_order": "antiferromagnetic", "kind_of_order_is_decided_in_this_method": false}, "notes_on_the_results": {"notes": ["Spin–orbit coupling, which is left out, takes much of r²SCAN+rVV10's gap, so the real masses may be far from these, and even several times lighter.", "Electrons: 1.78 mₑ along a, 1.89 along b and 55 normal to the ab plane, with a harmonic mean of 2.70. Their density-of-states mass, with all bands and valleys, is 6.63 mₑ. At the edge's own wavevector, the next band of its spin lies 0.29 eV higher. Among the states within 0.1 eV of the edge, that vertical distance falls to zero.", "The magnetic cell is twice as large as the crystal's primitive cell. That folds the bands, so the next band can be the same one, brought from another wavevector.", "The remaining notes are on the crystal's structure and ground state.", "The magnetic order is undecided, since the lowest states are too close to rank with confidence.", "The gap depends on the order: in r²SCAN+rVV10 and on the same k-points, another state, with a net moment of 6.0 μB per formula unit, has a gap that is 0.17 eV narrower.", "The ground state's band edges weren't searched for again with spin–orbit coupling, so its gap with that may be too wide."]}, "run_times": {"this_property": ["r²SCAN+rVV10 single point with band energies, 7 runs (24 atoms, 81 k-points, spin-polarised): from 33 s (bands at 1 k-point) to 5.4 min (bands at 320 k-points) on 16 vCPUs (Intel Xeon), summing to 19 min.", "BoltzTraP2, band interpolation and Boltzmann transport (24 atoms, 16 bands, 770 irreducible k-points): 31 s on 4 vCPUs (AMD EPYC).", "Together these used 5.1 vCPU-hours."]}}